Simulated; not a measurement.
{"formula": "TaW", "space_group": "Imma", "property": "electron–phonon coupling and superconductivity", "method": {"name": "Harmonic phonons and their coupling to the electrons by linear response in r²SCAN, without spin–orbit coupling, and then the isotropic Eliashberg equations, with an assumed μ* of 0.13, the conventional value (arXiv:cond-mat/9604124), which we take at the phonons' root mean square energy", "program": "dft", "known_error": "In our tests on 39 superconductors it gave 0.3 to 5.5 times the measured transition temperature, and typically 1.3 times, on 20 its λ was typically 1.5 times the value inferred from experiment, and a few metals that hardly superconduct, or don't, got transitions of up to 12 K."}, "notes": ["The mesh of phonons stands for a supercell 11 Å wide. The electrons' smearing of 0.4 eV, with which the phonons were calculated, can hide a weak charge-density wave. For the sums over the Fermi surface, the phonons and their coupling were interpolated onto a much denser mesh.", "With an eighth of the points on the mesh for the Fermi surface, λ comes out within 1%. The full mesh's density of states is within 3% of the converged one. The phonons' own mesh wasn't refined. At q = (0, 0.5, 0.5) and q = (0.5, 0, 0.5) in the reciprocal axes of the cell that is given, where a distortion would double the primitive cell, the phonons are merely interpolated, so an instability there could be missed.", "Spin–orbit coupling is left out, which may matter with Ta and W.", "A transition temperature of zero means that none was found down to 0.1 K."], "structure": {"cell": {"a": 3.219, "b": 4.527, "c": 9.244}, "sites": [["Ta", "4e", 0, 0.25, 0.12], ["W", "4e", 0, 0.25, 0.6306]], "relaxed_in": "r²SCAN", "starting_structure": "a calculated one from the Open Quantum Materials Database"}, "values": {"electron_phonon_coupling_lambda": 0.34, "lambda_by_the_element_that_moves": {"Ta": 0.18, "W": 0.17}, "three_lowest_branches_share_of_lambda_percent": 34, "most_strongly_coupled_share_of_the_zone_that_gives_half_of_lambda_percent": 42, "superconducting_temperature_K": 0.0, "superconducting_temperature_at_other_mu_star_K": {"0.10": 0.26, "0.16": 0}, "superconducting_temperature_anisotropic_K": 0.0, "sommerfeld_coefficient_with_phonon_enhancement_mJ_per_K2_per_mol_of_formula_units": 4.1, "states_of_both_spins_at_fermi_level_per_eV_per_atom": 0.65, "plasma_energy_eV": 6.6, "root_mean_square_fermi_speed_1e6_m_per_s": 0.66, "coupling_weighted_logarithmic_mean_phonon_energy_meV": 16, "coupling_weighted_root_mean_square_phonon_energy_meV": 18, "lambda_times_mean_square_phonon_energy_meV2": 120, "phonon_energy_below_which_half_of_lambda_lies_meV": 18, "highest_phonon_energy_meV": 25}, "ground_state": {"method": "r²SCAN", "program": "dft", "energy_above_hull_meV_per_atom": 0, "magnetic_order": "none"}, "run_times": {"this_property": ["r²SCAN single point (4 atoms, 128 k-points): 6 s on 4 vCPUs (AMD EPYC).", "r²SCAN relaxation (4 atoms, 512 k-points, 5 steps): 13 s on 4 vCPUs (AMD EPYC).", "r²SCAN relaxation (4 atoms, 3,087 k-points, 5 steps): 16 s on 16 vCPUs (AMD EPYC).", "r²SCAN DFPT electron–phonon coupling with its ground state, Boltzmann resistivity and Eliashberg equations (4 atoms, 432 k-points, 16-point q-mesh, 8,192-point fine k- and q-mesh): 40 min on 16 vCPUs (AMD EPYC).", "Together these used 11 vCPU-hours."]}}